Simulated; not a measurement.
{"formula": "Ca2Mg3Ga4", "space_group": "Cmce", "property": "orbital make-up of the electronic states", "method": {"name": "r²SCAN, with Löwdin's projections of the states", "program": "our DFT code", "known_error": "In our tests on 61 crystals, our DFT code and VASP agreed within 0.05 eV on a centre and 1 point on a share nine times in ten, but another choice of orbitals often changes a share by 10 to 60% of itself, and typically moves a centre by 0.1 eV, or by 0.3 for an early metal's d and 0.7 for a metal's p."}, "notes": ["Our DFT code projects the states on free atoms' orbitals, made orthogonal by Löwdin's method, and our own script averages over energy, so counts and shares are approximate.", "A shell's centre is the mean energy of the middle 80% of its filled states, over all its element's atoms, and its marks are the means around their 10% and 90% points. Its count includes its share of the bonds, so a formally empty shell has one too.", "Energies are from the Fermi level, and states are counted down to −17 eV. A shell may have gaps between its marks, so its centre is a mean and needn't be a level. Weight in a distant band can pull a mark far out, and the centre too.", "Densities of states are of both spins, and are converged to about 5%, except beside narrow peaks and in dips. Those at the Fermi level are averaged over about 0.1 eV, so beside a steep edge they take in its tail.", "The rest of the states lies in shells that aren't named, such as most elements' outer s, or in no orbital, as between the atoms. Most metals' empty p shells aren't projected on, so their neighbours' counts and shares take in part of that weight.", "The empty d shell of Ca is projected on for the shares, and not for the counts.", "The d shell of Ca is wide enough to take in part of the neighbours' states, so its weight at the Fermi level can be too high."], "structure": {"cell": {"a": 6.088, "b": 17.202, "c": 7.539}, "sites": [["Ca", "8f", 0, 0.0949, 0.3964], ["Mg", "4a", 0, 0, 0], ["Mg", "8e", 0.25, 0.2609, 0.25], ["Ga", "8e", 0.25, 0.4257, 0.25], ["Ga", "8f", 0, 0.1607, 0.0052]], "relaxed_in": "r²SCAN", "starting_structure": "a calculated one from the Alexandria database"}, "values": {"filled_shells": {"Ga 4s": {"electrons_per_atom": 1.5, "centre_eV": -6.15, "lower_mark_eV": -8.8, "upper_mark_eV": -2.2}, "Ga 4p": {"electrons_per_atom": 3.0, "centre_eV": -2.42, "lower_mark_eV": -6.2, "upper_mark_eV": -0.6}}, "states_at_the_fermi_level_per_eV_per_atom": 0.37, "mean_states_per_eV_per_atom_in_ranges_from_the_fermi_level": {"−1.5 to 0 eV": 0.41, "−0.3 to 0 eV": 0.29, "0 to 0.3 eV": 0.41, "0 to 1.5 eV": 0.41}, "shares_at_the_fermi_level_percent": {"Ga 4p": 46, "Ca 3d": 26, "Ga 4s": 10, "the rest": 18}, "states_at_the_fermi_level_per_eV_per_atom_of_its_element": {"Ca 3d": 0.43, "Ga 4s": 0.08, "Ga 4p": 0.38}}, "ground_state": {"method": "r²SCAN", "program": "our DFT code", "energy_above_hull_meV_per_atom": 83, "magnetic_order": "none"}, "notes_on_the_results": {"notes": ["Within 1.5 eV of the Fermi level the density of states, per eV and atom and averaged over about 0.1 eV, is highest (0.50) at −1.35 eV. Within 1.5 eV of the Fermi level it is lowest (0.23) at −0.25 eV."]}, "run_times": {"this_property": ["Our DFT code, r²SCAN single point with density of states, 2 runs (18 atoms, 180 k-points, 1,296-point k-mesh for the density of states): 78 to 96 s each on 16 vCPUs (Intel Xeon).", "Of these, the runs added for the analysis of the shells (methods run: r²SCAN) used 21 vCPU-minutes.", "Of these, the runs added for the analysis of the Fermi level (methods run: r²SCAN) used 26 vCPU-minutes.", "A calculation may also rest on runs that weren't added for it."]}}